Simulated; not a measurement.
{"subject": "Segregation of Si to the coincidence interface of Ir(111) with Ti(0001)", "series": ["Guests at the coincidence interface of Ir(111) with Ti(0001), in which the guest changes", "Si at the interfaces of Ir (fcc), in which the other material or the faces that meet changes"], "method": "Plane-wave PAW r²SCAN, at a cutoff of 570 eV, with no spin–orbit coupling, zero-point energy or entropy. The periodic cell has 148 sites and one guest for every 1.02 nm² of the interface, 10.9 Å from its images. Its size is fixed, and its second interface, whose atoms are held, is 13.3 Å away across the Ir. The learned potential PET-MAD proposed forms at the interface from 72 starts. r²SCAN relaxed 8 of those forms, mostly the likeliest to be lowest. The perfect crystal, in a cell of 108 sites, was searched likewise. The starts had the guest both on sites and in holes, and an atom that it replaces goes to the perfect crystal. A guest beside a vacancy wasn't tried, and a large one may lie lower there. Nor was it tried on the sites of the Ti or inside that, where it may lie lower. Relaxations ran to 0.015 eV/Å, looser than the program's default, on 4 k-points with a Gaussian smearing of 0.25 eV. Each energy is a single point on 25 k-points, at a smearing of 0.15 eV, with a search for lower electronic states, extrapolated to no smearing. In those the program solves a few k-points and interpolates to the rest, which isn't its default, and the search's trials take a coarser mesh. The other cells' meshes are about as dense. The other methods are such single points on r²SCAN's lowest structures, scaled to their own volume of Ir: PBEsol (330 eV, lengths × 0.9959) and RPBE (330 eV, lengths × 1.011). Neighbours are an element's atoms up to 1.25 times as far as its nearest. A Bader charge is left out where the program warned that the basins are ill-defined. A segregation energy is a form's energy less that of the guest's lowest form in the perfect crystal, so a negative one means that the interface binds it. Whether the guest would dissolve or precipitate isn't tested.", "known_errors": "In our tests on 6 cases at interfaces, twice the area moved the lowest segregation energy by 0.04 eV on average (8% of the mean size, and at most 0.11 eV), and the change in the work of separation by 0.07 eV on average (8% of the mean size, and at most 0.18 eV). Harder searches on other potentials found a form over 0.05 eV lower, in the bulk or at the interface, in none of 20 random cases, and on the faces in 4 of 20. None of those tests had a compound wire or SiO2. ", "lab_check": "Too few measurements could be compared to pass or fail our segregation energies at interfaces. Against the only one, a loosely measured enthalpy at Al's interface with Al₂O₃, r²SCAN bound the guest too weakly, by 57% of the measured size.", "clean_interface": {"method": "r²SCAN", "surface_cells_of_wire_and_partner": [16, 13], "angle_between_their_shortest_lattice_vectors_deg": 13.9, "wire_strain_percent": 0, "partner_principal_strains_percent": [2.7, 2.7], "wire_thickness_A": 13.3, "partner_thickness_A": 9.0, "wire_atoms_in_a_full_layer": 16, "wire_atoms_added_at_the_interface": 0, "wires_outer_layers": [{"atoms": 16, "spacing_from_the_partners_first_layer_A": 2.14}], "pairs_across_the_interface": {"Ir-Ti": {"shortest_A": 2.37, "within_3.61_A": {"pairs_per_nm2": 46.9, "mean_A": 2.82}}}, "work_of_separation_J_m2": 5.67, "work_of_parting_one_layer_within_the_wire_J_m2": 3.47, "found_by": "learned potentials' searches over translations and the number of the wire's atoms, with the lowest forms relaxed in r²SCAN. The orientation and termination were chosen, and the interface was kept sharp."}, "doubts": ["Some of these results are doubtful; see the notes after them."], "in_the_perfect_crystal": [{"form": "in place of Ir", "r²SCAN": {"site_without_the_guest": {"neighbours": "12 Ir at a mean 2.72 Å", "Voronoi_volume_A3": 14.2}, "guest_to_neighbours_A": {"Ir": [2.7, 2.7, 2.7, 2.7, 2.7, 2.7, 2.7, 2.7, 2.7, 2.7, 2.7, 2.7]}, "guest_Voronoi_volume_A3": 13.9, "largest_move_of_the_host_A": 0.02, "guest_Bader_charge_e": 1.0, "guest_Hirshfeld_moment_muB": 0.0}, "PBEsol": {"guest_Hirshfeld_moment_muB": 0.0}, "RPBE": {"guest_Hirshfeld_moment_muB": 0.0}}], "at_the_interface": [{"form": "in place of Ir, 1.2 Å from the plane", "such_places_per_nm2": 2.93, "r²SCAN": {"site_without_the_guest": {"neighbours": "1 Ti at a mean 2.37 Å and 9 Ir at a mean 2.71 Å", "Voronoi_volume_A3": 14.5}, "guest_off_that_site_A": 0.4, "guest_to_neighbours_A": {"Ir": [2.39, 2.42, 2.44, 2.59, 2.61, 2.62, 2.8, 2.83, 2.85], "Ti": [2.47]}, "guest_Voronoi_volume_A3": 13.1, "largest_move_of_the_host_A": 0.39, "guest_Hirshfeld_moment_muB": 0.0, "segregation_energy_eV": -0.18}, "PBEsol": {"guest_Hirshfeld_moment_muB": 0.0}, "RPBE": {"guest_Hirshfeld_moment_muB": 0.0}}, {"form": "in place of Ir, 3.4 Å from the plane (the tightest site)", "such_places_per_nm2": 0.98, "r²SCAN": {"site_without_the_guest": {"neighbours": "12 Ir at a mean 2.71 Å", "Voronoi_volume_A3": 14.1}, "guest_to_neighbours_A": {"Ir": [2.58, 2.59, 2.59, 2.71, 2.71, 2.71, 2.71, 2.72, 2.72, 2.77, 2.77, 2.78]}, "guest_Voronoi_volume_A3": 13.8, "largest_move_of_the_host_A": 0.08, "guest_Bader_charge_e": 0.95, "guest_Hirshfeld_moment_muB": 0.0, "segregation_energy_eV": -0.09}}, {"form": "in place of Ir, 3.3 Å from the plane", "such_places_per_nm2": 2.93, "r²SCAN": {"site_without_the_guest": {"neighbours": "12 Ir at a mean 2.73 Å", "Voronoi_volume_A3": 14.4}, "guest_to_neighbours_A": {"Ir": [2.65, 2.66, 2.68, 2.68, 2.69, 2.69, 2.7, 2.71, 2.73, 2.75, 2.85, 2.88]}, "guest_Voronoi_volume_A3": 14.2, "largest_move_of_the_host_A": 0.06, "guest_Bader_charge_e": 0.88, "guest_Hirshfeld_moment_muB": 0.0, "segregation_energy_eV": -0.07}}, {"form": "in place of Ir, 3.3 Å from the plane", "such_places_per_nm2": 2.93, "r²SCAN": {"site_without_the_guest": {"neighbours": "12 Ir at a mean 2.74 Å", "Voronoi_volume_A3": 14.5}, "guest_to_neighbours_A": {"Ir": [2.64, 2.65, 2.66, 2.68, 2.69, 2.7, 2.7, 2.73, 2.73, 2.78, 2.88, 2.91]}, "guest_Voronoi_volume_A3": 14.3, "largest_move_of_the_host_A": 0.08, "guest_Bader_charge_e": 0.89, "guest_Hirshfeld_moment_muB": 0.0, "segregation_energy_eV": -0.03}}, {"form": "in place of Ir, 1.1 Å from the plane", "such_places_per_nm2": 2.93, "r²SCAN": {"site_without_the_guest": {"neighbours": "2 Ti at a mean 2.68 Å and 9 Ir at a mean 2.73 Å", "Voronoi_volume_A3": 14.5}, "guest_off_that_site_A": 0.36, "guest_to_neighbours_A": {"Ir": [2.44, 2.44, 2.45, 2.52, 2.54, 2.7, 2.73, 2.95, 3.01], "Ti": [2.67, 3.23, 3.33]}, "guest_Voronoi_volume_A3": 13.7, "largest_move_of_the_host_A": 0.45, "guest_Hirshfeld_moment_muB": 0.0, "segregation_energy_eV": 0.08}}, {"form": "in place of Ir, 1.0 Å from the plane (the roomiest site)", "such_places_per_nm2": 2.93, "r²SCAN": {"site_without_the_guest": {"neighbours": "3 Ti at a mean 2.77 Å and 9 Ir at a mean 2.75 Å", "Voronoi_volume_A3": 14.6}, "guest_off_that_site_A": 0.32, "guest_to_neighbours_A": {"Ir": [2.47, 2.51, 2.55, 2.58, 2.61, 2.73, 2.74, 2.83, 2.89], "Ti": [2.72, 2.95]}, "guest_Voronoi_volume_A3": 14.1, "largest_move_of_the_host_A": 0.23, "guest_Hirshfeld_moment_muB": 0.0, "segregation_energy_eV": 0.29}}], "lowest_form": {"segregation_energy_eV": {"r²SCAN": -0.18, "PBEsol": -0.2, "RPBE": -0.22}, "agreement": "The methods agree on the sign. In r²SCAN, PBEsol and RPBE the interface binds the guest. They span 0.04 eV, or 18% of the largest."}, "cohesion": {"method": "The cell is parted between its two materials by 13 Å of vacuum, with a dipole correction, and relaxed. The change in the work of separation is the guest's energy on the faces less that in its lowest form at the interface (Rice and Wang's measure), so a positive one strengthens it and a negative one embrittles it. This is ideal brittle parting, with no plasticity, and it matters only as far as the guest gathers there. r²SCAN relaxed 8 of the potential's forms on the faces. The two materials stay joined at the cell's second interface.", "lab_check": "This sort missed its lab check, of the sign of a guest's effect on adhesion. With the guest in the lowest form that counted on either face, r²SCAN (in some cases r²SCAN+rVV10) had the right sign in 12 of 13 cases where it lowers a measured adhesion, and in 6 of 11 where it raises one (3 of 11 before we found values on oxides' faces unsound, and stopped counting them). With the guest kept on the wire's face those were 9 of 13 and 9 of 11. Most of the measurements are loose, and a bare face can be far more reactive than a real one.", "doubts": ["Some of these results are doubtful; see the notes after them."], "with_the_guest_on_the_face_of_the_wire": {"form": "added, 1.7 Å beyond the outermost plane of the face of Ir", "r²SCAN": {"guest_to_neighbours_A": {"Ir": [2.34, 2.34, 2.34]}, "largest_move_of_the_host_A": 0.12, "guest_Bader_charge_e": 1.13, "guest_Hirshfeld_moment_muB": 0.0, "change_in_work_function_eV": -0.18, "segregation_energy_eV": -0.94}, "PBEsol": {"guest_Hirshfeld_moment_muB": 0.0}, "RPBE": {"guest_Hirshfeld_moment_muB": 0.0}, "change_in_work_of_separation_eV_per_guest": {"r²SCAN": -0.77, "PBEsol": -0.75, "RPBE": -0.65}, "on_another_form": "In PBEsol the change is that of another of r²SCAN's forms there, which lies lower in that method."}, "with_the_guest_on_the_face_of_the_other_material": {"form": "added, 1.4 Å beyond the outermost plane of the face of Ti", "r²SCAN": {"guest_to_neighbours_A": {"Ti": [2.45, 2.45, 2.59, 2.84]}, "largest_move_of_the_host_A": 0.41, "guest_Hirshfeld_moment_muB": 0.07, "change_in_work_function_eV": 0.23}, "PBEsol": {"guest_Hirshfeld_moment_muB": 0.0}, "RPBE": {"guest_Hirshfeld_moment_muB": 0.02}}, "notes_on_the_results": {"doubts": ["In r²SCAN, PBEsol and RPBE, on the faces, the cell without the guest is magnetic, and the guest can change its moments.", "The clean Ir parts more easily within itself, so this isn't where the joint would break, and its own atoms may also gain by staying on the other face."]}}, "structure": {"about": "The lowest form at the interface, relaxed in r²SCAN, in Å, from the guest outwards. The interface is normal to z.", "cell": [[10.875, 0.0, 0.0], [-5.437, 9.418, 0.0], [-5.437, 3.139, 22.324]], "atoms": "Si 0.00 0.00 0.00; Ir 0.01 -1.57 -1.80; Ir -1.36 0.83 -1.83; Ir 1.40 0.81 -1.82; Ti 0.20 0.27 2.45; Ir -1.35 -2.15 0.54; Ir -1.14 2.30 0.46; Ir 2.56 -0.05 0.51; Ir -2.76 0.15 0.48; Ir 1.35 -2.43 0.55; Ir 1.50 2.39 0.45; Ir -2.74 -1.51 -1.78; Ir 2.74 -1.57 -1.77; Ir 0.06 3.19 -1.79; Ti -0.49 -2.76 2.68; Ti -2.69 -0.78 2.69; Ti 2.42 -1.80 2.68; Ti -2.10 2.38 2.63; Ti 0.82 3.16 2.64; Ti 3.17 1.05 2.61; Ir -1.35 -0.76 -4.00; Ir 1.37 -0.77 -4.00; Ir 0.02 1.60 -4.01; Ir -1.36 -3.86 -1.76; Ir -2.66 3.18 -1.78; Ir 1.39 -3.91 -1.78; Ir 4.08 0.80 -1.77; Ir -4.09 0.85 -1.79; Ir 2.77 3.17 -1.79; Ir -4.06 -2.23 0.55; Ir 4.07 -2.32 0.56; Ir -4.03 2.46 0.49; Ir 0.10 4.74 0.53; Ti -1.37 0.72 4.84; Ti 0.61 -1.38 4.87; Ir 0.01 -3.13 -4.02; Ir -2.72 1.61 -4.02; Ir 2.74 1.61 -4.03; Ti 1.47 1.38 4.85; Ir -2.63 4.69 0.52; Ir -5.47 0.08 0.53; Ti -3.60 -3.54 2.63; Ti -4.82 1.54 2.63; Ir -2.71 -3.10 -3.99; Ir 4.08 -0.76 -3.98; Ir 2.73 -3.12 -3.99; Ir -4.08 -0.75 -3.99; Ir -1.33 3.95 -3.99; Ir 1.39 3.96 -4.00; Ti -2.29 -2.28 4.95; Ir 5.44 -1.53 -1.76; Ir 4.11 -3.89 -1.77; Ti 5.29 -1.29 2.66; Ti -0.68 3.64 4.90; Ti 3.65 -0.68 4.92; Ir 0.01 0.01 -6.20; Ti 4.29 -4.07 2.64; Ir -5.41 3.19 -1.77; Ti -4.32 0.00 4.91; Ti 2.69 -3.59 4.91; Ti -4.00 4.62 2.63; Ti -3.59 2.92 4.93; Ir -2.72 0.02 -6.20; Ir 1.36 -2.33 -6.21; Ir -1.37 -2.34 -6.21; Ir -1.35 2.38 -6.20; Ir 2.74 0.01 -6.21; Ir 1.38 2.37 -6.21; Ir -4.06 3.95 -4.00; Ir -5.44 1.60 -3.99; Ti 0.28 0.31 7.16; Ir -6.75 2.40 0.52; Ir -5.46 4.74 0.52; Ir 5.45 -3.11 -3.99; Ti -2.62 -0.47 7.16; Ti -0.54 -2.55 7.19; Ir 0.01 -4.68 -6.22; Ir 4.08 -2.33 -6.21; Ti -1.88 2.42 7.16; Ir -4.07 2.39 -6.21; Ti 2.34 -1.84 7.22; Ir 4.09 2.38 -6.21; Ti 1.04 3.12 7.17; Ti 3.21 1.05 7.21; Ir 6.82 -3.87 -1.77; Ti 5.67 -2.93 4.89; Ir 2.73 -4.67 -6.21; Ir 5.44 0.02 -6.21; Ti -6.88 3.83 2.68; Ti -6.44 2.17 4.95; Ir -1.36 0.80 -8.37; Ir 1.38 0.77 -8.41; Ir -0.04 -1.57 -8.41; Ti -3.50 -3.42 7.22; Ti -4.72 1.68 7.20; Ir -6.78 3.96 -4.00; Ir 0.03 3.13 -8.41; Ir -2.77 -1.56 -8.41; Ir 2.70 -1.57 -8.43; Ti -1.03 5.33 7.23; Ti -5.64 5.05 4.97; Ti -5.53 -1.20 7.23; Ir -4.07 0.84 -8.41; Ir 1.34 -3.90 -8.43; Ir -2.71 3.19 -8.41; Ir -1.38 -3.92 -8.43; Ir -8.10 4.75 0.54; Ir 2.73 3.15 -8.43; Ir 4.09 0.81 -8.43; Ti -3.95 4.63 7.23; Ir 6.79 -2.34 -6.21; Ir 5.44 -4.69 -6.21; Ti -1.37 0.79 9.44; Ti 0.73 -1.27 9.50; Ti 1.70 1.40 9.48; Ti -2.38 -2.18 9.48; Ir 5.42 -1.54 -8.43; Ir 4.10 -3.91 -8.44; Ti -0.64 3.64 9.50; Ti 3.78 -0.68 9.47; Ti -4.21 0.00 9.50; Ir -5.44 3.18 -8.42; Ti -3.45 3.14 9.48; Ir 0.01 1.48 -10.61; Ti -6.84 3.90 7.27; Ir -1.46 -0.75 -10.61; Ti -8.56 4.27 4.93; Ir 1.31 -0.86 -10.69; Ir -2.66 1.64 -10.61; Ir -0.10 -3.10 -10.73; Ir 2.75 1.51 -10.73; Ti -5.22 -2.94 9.47; Ir 8.16 -4.69 -6.21; Ir 4.05 -0.81 -10.73; Ir 2.74 -3.13 -10.73; Ti -6.15 2.20 9.48; Ir 6.80 -3.93 -8.43; Ti -2.68 5.99 9.47; Ir 1.38 -5.42 -10.73; Ir 5.50 1.63 -10.73; Ti -5.64 5.36 9.48; Ir 5.40 -3.11 -10.73; Ir 6.73 -0.71 -10.69; Ir 4.15 -5.48 -10.69; Ti -8.64 4.22 9.48; Ir 8.06 -3.14 -10.73; Ir 6.80 -5.58 -10.73; Ir 9.50 -5.49 -10.75"}, "notes_on_the_results": {"doubts": ["Some forms at the interface were set aside, since their host stayed below the clean cell's energy without the guest. So that cell isn't its own lowest form."]}, "run_times": ["relaxations with the learned potential PET-MAD, which propose the guest's sites, 3 runs (108 to 148 atoms): 82 to 459 s each on 16 vCPUs (AMD EPYC).", "r²SCAN relaxation, 3 runs (108 to 109 atoms): 135 to 158 s each on 8 vCPUs (AMD EPYC).", "r²SCAN single point, with a search for lower electronic states, in the DFT code, 2 runs (108 atoms): 302 s each on 16 vCPUs (AMD EPYC).", "PBEsol stresses of the perfect crystal, for its lattice, in the DFT code (1 atoms): 5 s on 16 vCPUs (AMD EPYC).", "PBEsol single point, with a search for lower electronic states, in the DFT code, 2 runs (108 atoms): 121 to 139 s each on 8 vCPUs (AMD EPYC).", "RPBE stresses of the perfect crystal, for its lattice, in the DFT code (1 atoms): 5 s on 16 vCPUs (AMD EPYC).", "RPBE single point, with a search for lower electronic states, in the DFT code, 2 runs (108 atoms): 145 to 169 s each on 8 vCPUs (AMD EPYC).", "r²SCAN relaxation, 2 runs (148 atoms): 15 to 32 s each on one H200.", "r²SCAN relaxation, 10 runs (148 to 149 atoms): 277 to 1,460 s each on 16 vCPUs (AMD EPYC, Intel Xeon).", "r²SCAN single point, with a search for lower electronic states, in the DFT code, 2 runs (148 atoms): 78 to 123 s each on one H200.", "r²SCAN relaxation, 7 runs (148 to 149 atoms): 16 to 123 s each on one H100.", "r²SCAN single point, with a search for lower electronic states, in the DFT code, 9 runs (148 to 149 atoms): 90 to 155 s each on one H100.", "PBEsol single point, with a search for lower electronic states, in the DFT code, 4 runs (148 to 149 atoms): 36 to 40 s each on one H100.", "PBEsol single point, with a search for lower electronic states, in the DFT code, 2 runs (148 atoms): 33 to 44 s each on one H200.", "RPBE single point, with a search for lower electronic states, in the DFT code, 4 runs (148 to 149 atoms): 32 to 47 s each on one H100.", "RPBE single point, with a search for lower electronic states, in the DFT code, 2 runs (148 atoms): 31 to 49 s each on one H200.", "r²SCAN relaxation, 3 runs (149 atoms): 1,691 to 2,641 s each on 32 vCPUs (AMD EPYC, Intel Xeon)."]}